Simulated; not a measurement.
{"material": "amorphous Ga₀.₉Lu₀.₁O₁.₀₉N₀.₂₇ on GaN", "family": "amorphous insulators on GaN and silicon carbide", "design": {"channel": "GaN", "host": "Ga", "guest": "Lu", "share": 0.1, "nitrogen": 0.2}, "what": "one cell of amorphous Ga₀.₉Lu₀.₁O₁.₀₉N₀.₂₇", "formula": "Ga47Lu5N14O57", "method": "Quenched from the melt with the learned potential PET-MAD, which also gave the vibrations, and relaxed with its cell in r²SCAN (our DFT code). The gap with vibrations is from one snapshot, so its difference from the gap at rest is noisy. A gap is at Γ. It passes over one filled level for every 20 anions, and up to as many empty ones that are spread over fewer than ten atoms. The optical permittivity is from r²SCAN in VASP.", "check_against_measurements": {"summary": "Barriers for holes were compared with 18 photoemission values from three groups, mostly of simple oxides on GaN. A change of insulator within one group's values was 0.63 eV off, against 1.03 eV for predicting no change, but among the metal oxides alone it was hardly better than predicting no change. Barriers for electrons failed the same check (1.6 eV off, no better than no change), and oxynitrides, the interface's own dipole and the other properties are unchecked.", "properties": {"barrier for holes": {"bar": "missed, with an error in a change of 0.63 eV, where 0.5 was allowed and predicting no change gives 1.03", "least_change_taken_as_resolved": "0.65 eV"}}, "failed": {"barrier for electrons": "an error in a change of 1.63 eV, against a bar of 0.50 and 1.60 for predicting no change"}}, "known_limit": "Against 12 measured cases on GaN and SiC, ten of this method's conduction edges were within about 0.8 eV, as often high as low. MgO's was about 3 eV too low, and that of an oxide of Al and Ti 1.5 eV too high. So a change in the barrier for electrons between insulators was no better than predicting none.", "caveats": ["By our own rule, a cell is partly crystallised if its cations' strongest Bragg peak is over half a perfect crystal's. Glassy ones have 0.15 to 0.4 of it, and some lie between.", "The hybrid's gaps of these glasses can miss those of real films by about 2 eV either way. Silica's is 9.9 eV against a measured 8.9 (Afanas'ev and Stesmans, 2000), and MgO's barriers on GaN are 2.3 eV for holes and 0.1 for electrons, against a measured 1.2 and 2.8 (Supardan and colleagues, 2019)."], "quench_ps": 14.7, "partly_crystallised": false, "density_g_cm3": 5.407, "optical_permittivity_zz": 3.769, "gap_ev": {"r2scan": 2.321, "hse06": 3.414, "dielectric_dependent_pbe0": 4.284, "dielectric_dependent_pbe0_with_vibrations": 4.013}, "cations": {"Ga": {"anions_around": 4.234, "median_bond_angstrom": 1.896}, "Lu": {"anions_around": 6.2, "median_bond_angstrom": 2.231}}, "largest_force_left_ev_angstrom": 0.059, "structure_from_learned_potential": {"lattice_angstrom": [[11.729, 0.0, 0.0], [0.0, 11.729, 0.0], [0.0, 0.0, 11.729]], "sites_fractional": [["O", 0.0885, 0.6206, 0.8894], ["Lu", 0.9726, 0.8227, 0.3566], ["O", 0.0715, 0.0437, 0.571], ["Ga", 0.1057, 0.5387, 0.2798], ["Ga", 0.1348, 0.7707, 0.9261], ["Ga", 0.7603, 0.4701, 0.4863], ["Ga", 0.7798, 0.6774, 0.8371], ["O", 0.5885, 0.3382, 0.2566], ["N", 0.6295, 0.4003, 0.5614], ["O", 0.2867, 0.289, 0.8209], ["Ga", 0.4306, 0.8512, 0.2688], ["Ga", 0.0152, 0.5889, 0.0228], ["Ga", 0.2579, 0.8534, 0.7549], ["Ga", 0.7669, 0.4894, 0.0054], ["O", 0.087, 0.5676, 0.6484], ["O", 0.6225, 0.1854, 0.973], ["Ga", 0.4837, 0.4832, 0.5561], ["O", 0.4871, 0.3636, 0.7656], ["Ga", 0.7432, 0.3651, 0.2338], ["O", 0.7209, 0.1264, 0.5747], ["O", 0.137, 0.8745, 0.2992], ["Ga", 0.9043, 0.773, 0.063], ["Ga", 0.3849, 0.1233, 0.2007], ["Lu", 0.7289, 0.9063, 0.288], ["Ga", 0.7775, 0.2283, 0.0045], ["Ga", 0.4251, 0.7716, 0.5453], ["Ga", 0.6183, 0.1792, 0.309], ["Ga", 0.7443, 0.1049, 0.742], ["O", 0.7707, 0.625, 0.5204], ["O", 0.1878, 0.4137, 0.3296], ["O", 0.4026, 0.4688, 0.4073], ["O", 0.4744, 0.4064, 0.9834], ["Ga", 0.7234, 0.4056, 0.7142], ["O", 0.5372, 0.1282, 0.1725], ["O", 0.3392, 0.272, 0.2345], ["N", 0.2454, 0.065, 0.1262], ["O", 0.6793, 0.2524, 0.7425], ["Ga", 0.131, 0.2706, 0.8525], ["O", 0.4243, 0.5259, 0.204], ["O", 0.1037, 0.1249, 0.8], ["N", 0.9991, 0.5053, 0.1582], ["O", 0.1014, 0.3542, 0.524], ["Ga", 0.853, 0.0116, 0.0347], ["Ga", 0.4426, 0.3861, 0.2749], ["Ga", 0.4885, 0.0304, 0.4396], ["Ga", 0.8523, 0.7578, 0.5706], ["O", 0.6318, 0.0281, 0.361], ["Ga", 0.3102, 0.9449, 0.0355], ["O", 0.8637, 0.0088, 0.7002], ["O", 0.0176, 0.0244, 0.0196], ["O", 0.7051, 0.9454, 0.0912], ["O", 0.0097, 0.7722, 0.5361], ["O", 0.4767, 0.162, 0.657], ["O", 0.0659, 0.393, 0.7731], ["Ga", 0.4722, 0.0016, 0.6888], ["O", 0.3893, 0.747, 0.3829], ["Ga", 0.3594, 0.2667, 0.677], ["Ga", 0.3742, 0.4176, 0.8616], ["Ga", 0.1024, 0.1439, 0.0746], ["O", 0.576, 0.8106, 0.2362], ["O", 0.22, 0.5929, 0.4581], ["O", 0.3109, 0.9984, 0.7293], ["N", 0.505, 0.638, 0.5838], ["O", 0.7955, 0.4815, 0.3294], ["O", 0.7037, 0.5582, 0.7532], ["Ga", 0.4979, 0.5359, 0.0671], ["O", 0.2977, 0.5449, 0.8346], ["O", 0.2414, 0.1955, 0.5949], ["O", 0.8766, 0.8756, 0.9497], ["N", 0.484, 0.9206, 0.5527], ["O", 0.6541, 0.5528, 0.0977], ["O", 0.1885, 0.1425, 0.369], ["Ga", 0.0997, 0.1866, 0.4964], ["O", 0.4697, 0.9483, 0.0026], ["N", 0.3835, 0.0007, 0.3159], ["O", 0.3448, 0.4081, 0.6012], ["Ga", 0.3458, 0.6052, 0.3329], ["Ga", 0.1788, 0.2684, 0.2718], ["O", 0.8252, 0.1333, 0.128], ["O", 0.8191, 0.863, 0.4579], ["Ga", 0.0097, 0.4242, 0.6276], ["O", 0.4837, 0.6855, 0.0213], ["O", 0.7226, 0.3891, 0.8905], ["N", 0.8576, 0.6228, 0.9692], ["O", 0.856, 0.4142, 0.6103], ["Lu", 0.652, 0.7419, 0.0875], ["Ga", 0.2368, 0.436, 0.4869], ["Ga", 0.142, 0.6876, 0.5604], ["O", 0.8283, 0.1172, 0.8977], ["Ga", 0.4446, 0.7938, 0.919], ["Ga", 0.5879, 0.0453, 0.0475], ["Ga", 0.8793, 0.5961, 0.2519], ["Ga", 0.1854, 0.0756, 0.6749], ["N", 0.8306, 0.7466, 0.2058], ["O", 0.9997, 0.635, 0.3492], ["N", 0.0947, 0.289, 0.0015], ["Ga", 0.9103, 0.155, 0.284], ["Ga", 0.5835, 0.305, 0.8756], ["O", 0.2233, 0.6303, 0.2321], ["N", 0.82, 0.3614, 0.0909], ["Ga", 0.1803, 0.7715, 0.1831], ["N", 0.0364, 0.2277, 0.2088], ["N", 0.756, 0.7694, 0.7002], ["O", 0.3217, 0.8304, 0.1512], ["Lu", 0.8718, 0.0429, 0.5204], ["O", 0.6169, 0.0123, 0.7769], ["Ga", 0.6524, 0.6529, 0.6321], ["Ga", 0.6456, 0.8599, 0.7785], ["O", 0.8988, 0.9957, 0.311], ["O", 0.6649, 0.77, 0.9078], ["Lu", 0.9822, 0.9923, 0.8333], ["Ga", 0.2217, 0.0058, 0.2943], ["O", 0.0978, 0.8537, 0.7934], ["O", 0.7686, 0.2334, 0.3183], ["Ga", 0.1552, 0.526, 0.786], ["Ga", 0.6033, 0.2309, 0.5741], ["Ga", 0.9871, 0.3473, 0.1064], ["O", 0.5172, 0.1938, 0.4361], ["N", 0.066, 0.7486, 0.0714], ["O", 0.4844, 0.8327, 0.773], ["O", 0.2675, 0.7672, 0.6225], ["O", 0.9517, 0.1861, 0.4415], ["N", 0.2852, 0.8305, 0.9168]]}, "structure_after_r2scan": {"lattice_angstrom": [[11.552, -0.016, -0.193], [-0.016, 11.706, -0.098], [-0.193, -0.098, 11.949]], "sites_fractional": [["O", 0.0909, 0.6106, 0.8935], ["Lu", 0.9767, 0.8226, 0.363], ["O", 0.0684, 0.0423, 0.5673], ["Ga", 0.1041, 0.5396, 0.2818], ["Ga", 0.1363, 0.7641, 0.9234], ["Ga", 0.7597, 0.4714, 0.4866], ["Ga", 0.7779, 0.6802, 0.8394], ["O", 0.5876, 0.3383, 0.258], ["N", 0.6286, 0.4017, 0.5618], ["O", 0.2837, 0.2933, 0.8216], ["Ga", 0.4319, 0.8504, 0.2702], ["Ga", 0.016, 0.5869, 0.024], ["Ga", 0.2629, 0.8531, 0.7581], ["Ga", 0.7659, 0.4902, 0.0077], ["O", 0.0889, 0.5662, 0.6496], ["O", 0.62, 0.1857, 0.9738], ["Ga", 0.483, 0.4858, 0.5525], ["O", 0.4854, 0.3626, 0.7689], ["Ga", 0.7426, 0.3665, 0.232], ["O", 0.7179, 0.1293, 0.576], ["O", 0.1372, 0.8744, 0.2963], ["Ga", 0.9061, 0.7711, 0.0635], ["Ga", 0.387, 0.1217, 0.202], ["Lu", 0.7325, 0.9075, 0.2859], ["Ga", 0.779, 0.2234, 0.0083], ["Ga", 0.4231, 0.7755, 0.5461], ["Ga", 0.6201, 0.1802, 0.3106], ["Ga", 0.7432, 0.1054, 0.7396], ["O", 0.7705, 0.6264, 0.5234], ["O", 0.1867, 0.4139, 0.3313], ["O", 0.4052, 0.4716, 0.4051], ["O", 0.4767, 0.4076, 0.9857], ["Ga", 0.723, 0.4072, 0.7135], ["O", 0.5402, 0.1257, 0.1729], ["O", 0.3391, 0.2703, 0.2359], ["N", 0.247, 0.0609, 0.1263], ["O", 0.6819, 0.254, 0.7447], ["Ga", 0.1276, 0.2692, 0.8556], ["O", 0.4237, 0.5271, 0.2049], ["O", 0.1009, 0.121, 0.8028], ["N", 0.9972, 0.5066, 0.1582], ["O", 0.0993, 0.3567, 0.5197], ["Ga", 0.8529, 0.0075, 0.0318], ["Ga", 0.4417, 0.3883, 0.2751], ["Ga", 0.4937, 0.0303, 0.4391], ["Ga", 0.8514, 0.7626, 0.5733], ["O", 0.638, 0.0296, 0.3643], ["Ga", 0.3127, 0.9387, 0.0378], ["O", 0.8657, 0.0135, 0.6983], ["O", 0.0183, 0.0203, 0.0187], ["O", 0.7065, 0.9439, 0.0908], ["O", 0.0101, 0.7706, 0.5392], ["O", 0.4729, 0.1675, 0.6495], ["O", 0.0649, 0.3891, 0.7699], ["Ga", 0.4675, 0.01, 0.6837], ["O", 0.3925, 0.7497, 0.3832], ["Ga", 0.357, 0.2729, 0.6797], ["Ga", 0.3765, 0.421, 0.8646], ["Ga", 0.1032, 0.1419, 0.0747], ["O", 0.5771, 0.8112, 0.2332], ["O", 0.2207, 0.5954, 0.4608], ["O", 0.3095, 0.0004, 0.73], ["N", 0.5041, 0.641, 0.5806], ["O", 0.7942, 0.4832, 0.3311], ["O", 0.706, 0.5606, 0.7499], ["Ga", 0.4986, 0.5358, 0.0732], ["O", 0.3037, 0.5488, 0.8263], ["O", 0.2329, 0.1977, 0.6037], ["O", 0.8741, 0.8697, 0.9484], ["N", 0.4832, 0.925, 0.5527], ["O", 0.658, 0.5551, 0.1032], ["O", 0.1906, 0.1419, 0.3709], ["Ga", 0.1019, 0.1855, 0.4956], ["O", 0.4723, 0.9445, 0.0025], ["N", 0.3871, 0.001, 0.3147], ["O", 0.3463, 0.4076, 0.5957], ["Ga", 0.3483, 0.6068, 0.3351], ["Ga", 0.1803, 0.267, 0.2752], ["O", 0.829, 0.1292, 0.1269], ["O", 0.8193, 0.8643, 0.4588], ["Ga", 0.0107, 0.4223, 0.6256], ["O", 0.483, 0.6816, 0.0196], ["O", 0.7202, 0.3968, 0.8889], ["N", 0.8559, 0.6232, 0.9708], ["O", 0.855, 0.4137, 0.6096], ["Lu", 0.651, 0.7462, 0.0851], ["Ga", 0.2336, 0.4393, 0.4864], ["Ga", 0.143, 0.6857, 0.5645], ["O", 0.8252, 0.1122, 0.8999], ["Ga", 0.4485, 0.7889, 0.9159], ["Ga", 0.5886, 0.0462, 0.0477], ["Ga", 0.8756, 0.5971, 0.2508], ["Ga", 0.1787, 0.0752, 0.6776], ["N", 0.8343, 0.7491, 0.2041], ["O", 0.9988, 0.635, 0.3503], ["N", 0.0888, 0.2853, 0.0012], ["Ga", 0.9131, 0.1533, 0.2822], ["Ga", 0.5876, 0.304, 0.8744], ["O", 0.2217, 0.6313, 0.2371], ["N", 0.817, 0.3601, 0.0913], ["Ga", 0.1802, 0.7705, 0.1823], ["N", 0.0383, 0.2257, 0.2065], ["N", 0.7563, 0.7732, 0.7027], ["O", 0.3233, 0.8265, 0.1509], ["Lu", 0.8693, 0.0457, 0.5191], ["O", 0.6133, 0.0137, 0.773], ["Ga", 0.6538, 0.6543, 0.6318], ["Ga", 0.6383, 0.8597, 0.7756], ["O", 0.9025, 0.9951, 0.3129], ["O", 0.6565, 0.7701, 0.9042], ["Lu", 0.9807, 0.986, 0.8354], ["Ga", 0.2229, 0.0063, 0.2924], ["O", 0.0973, 0.8471, 0.793], ["O", 0.7717, 0.2339, 0.3117], ["Ga", 0.156, 0.5227, 0.786], ["Ga", 0.6001, 0.2346, 0.5706], ["Ga", 0.987, 0.3466, 0.1078], ["O", 0.5175, 0.1948, 0.4321], ["N", 0.0694, 0.7462, 0.0662], ["O", 0.476, 0.8294, 0.7707], ["O", 0.2689, 0.7709, 0.6233], ["O", 0.9517, 0.1863, 0.4389], ["N", 0.2869, 0.8273, 0.9169]]}, "run_times": ["r²SCAN and HSE06 on the channel's crystal in our DFT code (4 atoms): 11 s on 16 vCPUs (Intel Xeon).", "melt, quench and vibrations of the glass with PET-MAD, 6 runs (123 atoms): 1,770 to 2,508 s each on 4 vCPUs (AMD EPYC).", "r²SCAN relaxation of the glass in our DFT code, 6 runs (123 atoms): 334 to 1,331 s each on 16 vCPUs (Intel Xeon).", "levels of the glass in our DFT code, once with HSE06 and twice with dielectric-dependent PBE0, 6 runs (123 atoms): 601 to 1,377 s each on 16 vCPUs (Intel Xeon).", "melt and quench of the insulator on the channel with PET-MAD, 10 runs (311 atoms): 1,170 to 2,218 s each on 16 vCPUs (AMD EPYC).", "r²SCAN relaxation of the stack in our DFT code, 10 runs (401 atoms): 516 to 1,323 s each on 16 vCPUs (Intel Xeon)."]}